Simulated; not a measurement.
{"formula": "Pd2Pt9Au", "space_group": "P4/mmm", "property": "plasma frequency and Fermi velocity", "method": {"name": "r²SCAN", "program": "The DFT code and BoltzTraP2 26.3.1", "known_error": "In our tests on 28 metals, its plasma frequencies missed the measured ones by 13% in the median and were mostly too high, most of all in the magnets Fe and FeSn, at 1.7 and 2.6 times the measured."}, "notes": ["BoltzTraP2 interpolated the bands from 13311 irreducible k-points. The sums over the Fermi surface are at 300 K, without spin–orbit coupling. The plasma frequency is Drude's, unscreened. All electrons are taken to have one mean free path λ, which isn't calculated. Correlations that make electrons heavier are left out.", "These are the figures of the magnetic order that is given, and can change much with that order."], "caution": "The crystal's structure or ground state is in some doubt; see the notes after the results.", "values": {"plasma_frequency_eV": 6.23, "rms_fermi_velocity_1e5_m_per_s": 3.86, "resistivity_times_mean_free_path_1e-16_ohm_m2": 5.99, "lowest_plasma_frequency_eV": 6.08, "highest_plasma_frequency_eV": 6.3, "resistivity_times_mean_free_path_along_best_axis_1e-16_ohm_m2": 5.78, "resistivity_times_mean_free_path_along_worst_axis_1e-16_ohm_m2": 6.47, "spin_polarisation_of_current_percent": 6}, "structure": {"cell": {"a": 3.948, "c": 11.838}, "sites": [["Pd", "2g", 0, 0, 0.3355], ["Pt", "1c", 0.5, 0.5, 0], ["Pt", "2e", 0, 0.5, 0.5], ["Pt", "2h", 0.5, 0.5, 0.3352], ["Pt", "4i", 0, 0.5, 0.1705], ["Au", "1a", 0, 0, 0]], "relaxed_in": "r²SCAN", "starting_structure": "a calculated one from the Alexandria database"}, "ground_state": {"method": "r²SCAN", "program": "dft", "energy_above_hull_meV_per_atom": 30, "magnetic_order": "ferromagnetic", "kind_of_order_is_decided_in_this_method": false}, "notes_on_the_results": {"notes": ["The plasma frequency is 6.30 eV in the ab plane and 6.08 along c, with a root mean square of 6.23.", "The resistivity times λ is 5.78 × 10⁻¹⁶ Ω m² in the ab plane and 6.47 along c, with a harmonic mean of 5.99.", "The mean plasma frequency is 4.52 eV for the majority spin and 4.28 eV for the minority spin, which add in squares. In these sums the two spins have 0.67 and 0.86 states per eV and atom, with root-mean-square velocities of 4.24 and 3.53 × 10⁵ m/s. With one relaxation time, the current's spin polarisation is 6%, in favour of the majority spin.", "The remaining notes are on the crystal's structure and ground state.", "The magnetic order is undecided, since the lowest states are too close to rank with confidence. DFT often gives a metal weak moments that the real one lacks, so this one's may not be real.", "The moments vanish in a run with spin–orbit coupling, so the magnetic order that is given may exist only without it."]}, "run_times": {"this_property": ["r²SCAN single point with band energies, 66 runs (12 atoms, 648 k-points, spin-polarised): from 21 s (bands at 357 k-points) to 1.9 min (bands at 320 k-points) on 16 vCPUs, summing to 62 min.", "BoltzTraP2, band interpolation and Boltzmann transport, 5 runs (12 atoms): from 12 s (33 bands, 56 irreducible k-points) to 50 s (34 bands, 1,800 irreducible k-points) on 4 vCPUs (AMD EPYC), summing to 2.1 min.", "BoltzTraP2, band interpolation and Boltzmann transport, 2 runs (12 atoms, 34 bands): 2.4 min (5,000 irreducible k-points) and 20 min (13,311 irreducible k-points) on 32 vCPUs.", "Together these used 29 vCPU-hours."]}}